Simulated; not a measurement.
{"material": "amorphous As₃₃Se₄₃S₂₄", "family": "selector and phase-change alloys", "design": {"base": "Se", "second": "As", "second_percent": 33, "third": "S", "third_percent": 24, "fourth": null, "fourth_percent": 0}, "nominal_atomic_percent": {"As": 33.0, "S": 24.0, "Se": 43.0}, "method": "One cell of this glass, which learned potentials quenched from the melt and DFT then relaxed. One cell's values scatter about the glass's. The melts were cooled under a load, which was chosen to bring six trial glasses near their measured densities. So fast a quench leaves more disorder than a real glass has, and the composition may really crystallise or unmix. VASP then calculated the cells in r²SCAN+rVV10 at one k-point, without spin. A cell counts as relaxed if no force is over 0.15 eV/Å. A learned potential proposes how the ions follow a strain or a field, and directions in which it slides are pinned. That can leave one cell's modulus a fifth too high. The moduli are Voigt's averages, an upper bound. Neighbours are counted within 0.4 Å of the sum of their covalent radii but not across four-membered rings, and their means are over the atoms. The mean bond length averages each kind of bond's median. The formation energy is from the elements' crystals and molecules, whose runs had their own cutoff and k-meshes, with no correction. The electrons' responses are plain r²SCAN's. The spectrum is of independent electrons on a finer mesh, with the empty bands raised by HSE06's shift. Tauc's line is fitted where α is 100,000 to 400,000 per cm. The index is at 1550 nm, from that spectrum alone. The index leaves out the defects' absorption, below the Tauc gap or under 0.25 eV in r²SCAN. A nearly gapless cell's index can be a fifth from the others'.", "check_against_measurements": {"summary": "Against measurements on chalcogenide films and glasses, this method's mean error, and its root-mean-square error in a change, were: density 3% low and 4% (32 cases, and 1 with no value); Young's modulus 14% low and 20% (32 cases); index 7% high and 11% (18 cases); dielectric constant κ 4% high and 24% (8 cases, and 2 with no value); Tauc gap 22% low and 29% (27 cases). Over amorphous materials of all sorts, they were 1% high and 2% for 50 bond lengths, and 1% high and 13% for 53 coordination numbers. Between like materials the Tauc gap did no better than predicting no change. There were too few cases to judge dielectric constant κ. No formation energy or thermal conductivity was compared.", "properties": {"density": {"bar": "met", "least_change_taken_as_resolved": "10%"}, "Young's modulus": {"bar": "missed, with an error in a change of 20%, against a bar of 13% and 44% for predicting no change", "least_change_taken_as_resolved": "22%"}, "refractive index": {"bar": "missed, with an error in a change of 11%, against a bar of 3.5% and 22% for predicting no change", "least_change_taken_as_resolved": "13%"}, "mean bond length": {"bar": "missed, with an error in a change of 2.7% among films, against a bar of 2% and 22% for predicting no change", "least_change_taken_as_resolved": "4%"}, "mean coordination number": {"bar": "missed, with an error in a change of 13% (15% among films), against a bar of 10% and 69% for predicting no change", "least_change_taken_as_resolved": "17%"}}, "failed": {"Tauc gap, between like materials": "an error in a change of 29%, against a bar of 9% and 24% for predicting no change"}}, "atoms_in_the_cell": {"As": 34, "S": 25, "Se": 44}, "density_g_per_cm3": 3.854, "youngs_modulus_gpa": 13.119, "mean_coordination": 2.35, "mean_bond_length_angstrom": 2.356, "formation_energy_ev_per_atom": -0.03, "static_dielectric_constant": 9.827, "refractive_index": 2.607, "tauc_gap_ev": 1.75, "bulk_modulus_gpa": 12.551, "shear_modulus_gpa": 4.948, "electronic_dielectric_constant": 6.711, "hse06_gap_between_levels_at_gamma_ev": 1.957, "failures": [], "structure_from_the_learned_potential": {"cubic_cell_side_angstrom": 14.251, "positions_angstrom": {"As": [[2.879, 2.208, 0.079], [13.492, 5.286, 11.873], [10.873, 5.407, 6.143], [2.494, 11.454, 10.64], [10.65, 6.267, 2.866], [13.6, 12.479, 11.695], [8.924, 7.532, 9.464], [7.1, 4.468, 8.409], [1.52, 12.14, 2.51], [5.129, 6.161, 2.184], [8.059, 5.725, 12.119], [12.615, 9.731, 9.195], [12.737, 8.344, 5.844], [5.05, 10.962, 8.083], [8.088, 7.33, 0.957], [0.288, 10.347, 3.717], [4.137, 13.754, 12.176], [10.238, 14.004, 11.537], [9.76, 1.948, 6.579], [13.754, 10.431, 0.352], [6.13, 2.143, 11.758], [10.229, 2.587, 1.382], [7.124, 10.855, 4.688], [5.515, 0.079, 1.52], [0.629, 7.328, 14.043], [1.887, 7.014, 3.179], [7.409, 13.324, 9.252], [13.79, 1.716, 0.826], [1.892, 1.879, 3.119], [1.572, 0.231, 6.361], [0.882, 11.065, 6.939], [4.942, 7.226, 9.388], [5.965, 7.477, 5.15], [3.144, 1.565, 9.262]], "S": [[7.921, 11.87, 1.8], [0.887, 1.996, 13.245], [12.912, 6.247, 6.684], [3.003, 6.129, 1.418], [9.514, 6.405, 13.701], [7.113, 13.582, 7.004], [12.749, 10.632, 2.375], [1.377, 13.407, 11.398], [5.632, 4.986, 9.997], [0.504, 1.52, 4.853], [0.367, 3.28, 2.241], [2.266, 3.682, 9.495], [7.256, 9.128, 6.08], [1.718, 10.596, 0.866], [3.828, 9.523, 9.194], [11.426, 4.534, 4.104], [6.3, 0.011, 12.566], [5.667, 2.178, 1.702], [8.683, 10.479, 13.049], [10.945, 0.46, 1.772], [1.024, 5.232, 13.241], [13.605, 11.605, 5.33], [4.193, 11.532, 12.209], [5.697, 4.286, 6.59], [7.751, 6.576, 7.772]], "Se": [[13.182, 12.692, 14.073], [1.546, 7.988, 10.921], [9.568, 2.093, 11.731], [7.096, 10.958, 9.482], [3.483, 6.337, 7.628], [6.566, 2.545, 5.569], [3.804, 8.043, 6.061], [3.869, 2.921, 12.261], [3.675, 11.701, 3.525], [12.669, 7.188, 13.096], [4.517, 13.88, 3.745], [11.133, 9.356, 7.357], [3.496, 1.573, 6.873], [3.256, 14.031, 0.229], [3.531, 6.848, 11.349], [12.078, 3.215, 14.247], [11.446, 3.395, 7.473], [8.289, 5.56, 2.589], [9.8, 13.804, 9.166], [3.592, 12.749, 8.924], [8.678, 3.258, 4.829], [7.327, 7.911, 11.288], [0.591, 8.718, 7.22], [12.546, 0.352, 11.243], [8.911, 10.29, 3.158], [8.589, 12.27, 5.997], [10.257, 7.856, 4.561], [11.368, 0.662, 5.301], [14.025, 6.873, 2.048], [10.546, 9.553, 12.415], [9.82, 5.501, 10.443], [9.97, 14.019, 3.641], [9.301, 12.175, 0.172], [13.62, 11.877, 8.653], [5.959, 6.659, 14.227], [5.357, 8.437, 3.007], [1.689, 5.1, 4.74], [0.518, 3.345, 8.129], [3.336, 3.644, 3.994], [0.115, 6.45, 9.923], [10.782, 10.875, 10.411], [8.57, 2.294, 13.843], [0.136, 1.049, 8.191], [5.577, 1.719, 9.421]]}}, "structure_relaxed_by_dft": {"cubic_cell_side_angstrom": 14.326, "positions_angstrom": {"As": [[2.548, 2.075, 0.451], [13.503, 5.267, 11.74], [10.676, 4.837, 6.113], [2.483, 11.588, 10.839], [10.86, 6.233, 2.978], [13.523, 12.367, 11.646], [9.118, 7.649, 9.67], [7.76, 4.562, 8.115], [1.532, 12.07, 2.576], [5.13, 6.036, 2.435], [8.366, 5.6, 12.212], [12.617, 9.958, 9.086], [12.179, 7.998, 6.055], [5.255, 11.02, 8.295], [8.13, 7.056, 1.049], [0.263, 10.267, 3.775], [4.115, 13.953, 12.287], [10.193, 14.13, 11.579], [10.081, 1.203, 6.062], [13.94, 10.252, 0.309], [5.888, 2.344, 13.364], [10.29, 2.43, 1.406], [7.171, 11.034, 4.698], [5.375, 14.164, 1.44], [0.772, 7.306, 13.782], [1.897, 7.392, 2.879], [7.397, 13.68, 9.147], [13.712, 2.111, 1.622], [2.166, 2.641, 3.74], [1.659, 0.279, 6.343], [0.591, 11.313, 6.993], [4.91, 7.414, 9.12], [5.595, 7.842, 5.272], [3.466, 1.808, 9.102]], "S": [[7.654, 11.609, 1.617], [0.516, 1.677, 13.965], [12.152, 6.066, 7.34], [3.04, 5.895, 1.591], [9.684, 6.491, 13.817], [7.14, 13.695, 6.877], [12.886, 10.506, 2.313], [1.322, 13.427, 11.456], [6.109, 4.592, 9.758], [0.545, 1.724, 5.027], [0.672, 3.773, 2.471], [2.523, 3.838, 9.29], [7.204, 9.248, 6.053], [1.791, 10.598, 0.862], [4.444, 9.527, 9.777], [11.828, 4.59, 4.159], [6.254, 0.118, 12.874], [5.639, 2.088, 1.344], [8.518, 10.2, 12.988], [11.114, 0.359, 1.008], [0.945, 5.118, 13.132], [13.475, 11.565, 5.227], [4.264, 11.726, 12.31], [6.497, 4.609, 6.217], [8.13, 6.766, 7.81]], "Se": [[13.175, 12.439, 14.044], [1.7, 7.769, 10.782], [9.851, 2.267, 11.749], [7.275, 11.358, 9.639], [3.166, 6.935, 7.473], [6.698, 2.505, 5.622], [3.547, 8.819, 6.143], [3.556, 2.751, 12.714], [3.783, 11.756, 3.463], [12.904, 7.368, 12.772], [4.397, 14.015, 3.692], [10.906, 9.508, 7.43], [3.801, 1.418, 6.71], [3.17, 13.979, 0.299], [3.711, 6.63, 11.102], [12.184, 3.663, 0.572], [11.531, 2.823, 7.161], [8.614, 5.326, 2.681], [9.787, 14.157, 9.187], [3.605, 12.73, 9.006], [8.752, 2.412, 4.462], [7.304, 7.602, 11.322], [0.319, 9.077, 7.677], [12.542, 0.257, 11.422], [8.812, 10.309, 3.096], [8.694, 12.403, 5.971], [10.084, 7.628, 4.81], [11.808, 0.515, 4.496], [14.157, 7.067, 1.701], [10.492, 9.607, 12.281], [10.109, 5.584, 10.496], [10.572, 13.636, 2.889], [8.961, 12.018, 14.285], [13.187, 12.235, 8.471], [6.108, 5.987, 0.203], [5.41, 8.416, 2.931], [1.101, 6.06, 4.816], [0.559, 3.301, 8.236], [2.845, 4.578, 5.098], [0.245, 6.274, 9.743], [10.743, 11.28, 10.582], [8.83, 2.622, 13.817], [0.495, 0.977, 8.393], [5.751, 2.417, 9.81]]}}, "run_times": ["melt and quench on a learned NEP in LAMMPS, and an anneal on PET-MAD-S 1.6, 6 runs (97 to 103 atoms): 788 to 1,742 s each on 4 vCPUs (AMD EPYC, Intel Xeon).", "r²SCAN+rVV10 relaxation in VASP, 6 runs (97 to 103 atoms): 522 to 2,238 s each on 16 vCPUs (AMD EPYC, Intel Xeon).", "r²SCAN response to a field in VASP, 4 runs (97 to 103 atoms): 1,265 to 3,731 s each on 16 vCPUs (AMD EPYC, Intel Xeon).", "r²SCAN+rVV10 force constants in VASP, 4 runs (97 to 103 atoms): 603 to 763 s each on 16 vCPUs (AMD EPYC, Intel Xeon).", "r²SCAN+rVV10 elastic constants in VASP, 6 runs (97 to 103 atoms): 690 to 1,670 s each on 16 vCPUs (AMD EPYC, Intel Xeon).", "HSE06 levels in VASP, 4 runs (97 to 103 atoms): 146 to 267 s each on 16 vCPUs (AMD EPYC).", "r²SCAN optical spectrum in VASP, 4 runs (97 to 103 atoms): 422 to 827 s each on 16 vCPUs (AMD EPYC, Intel Xeon)."]}